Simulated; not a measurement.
{"series": "Core levels of the products of the adsorption of compounds of Mo on amorphous Si₃N₄ with 4.3 NH₂ and 4.3 NH per nm²", "what_changes": "the ligands", "about": "These values are gathered from the members' own records, and the series may have further members that aren't given here. A pair of members is compared in the methods that have both. The methods disagree on it if two put it in opposite orders, each by more than any stated margin, and it's otherwise too close to tell if one is within that margin. Signs are counted likewise. A percentage is null where the mean size is within the margin. Agreement between methods doesn't show that they're right.", "quantities": [{"quantity": "shift from the substrate's own line, of a surface atom that the species has changed, in eV", "methods_and_checks": ["Plane-wave PAW DFT in VASP 6.6.1, as the difference of total energies with and without a core hole, corrected on a surface for the hole's periodic images. Each functional takes the same structure, which r²SCAN+rVV10 in our DFT code relaxed, mostly from a learned potential's proposal. Each element's binding energies are tied to one measured line, so the functionals' agreement on their size shows little, and it's their changes between members that test them. The runs have a frozen core, and on our test molecules r²SCAN's 2p shifts of Al, Si, P and S were on average 6 to 7% larger than all-electron PySCF's, by up to 0.6 eV, and some metals' were off by as large a share or more. A small shift whose initial- and final-state parts nearly cancel can be off by a larger one. A member with unlike atoms of an element gives the sort that its note names. Unless the quantity names an element, that atom can be of another element from one member to the next, as the one that binds comes first. Outside metals each face has its own zero, its vacuum level, so a change of binding energy between faces includes that of their potentials, and spectra wouldn't show it as it stands. Members can differ in their site and coverage, and their own records have the known errors."], "members": [{"member": "MoF6", "note": "2p3/2 of surface Si bonded to 3 N, and to F of the species; its sort is unchecked against measurements", "r²SCAN": 0.97, "HSE06": 1.05, "PBEsol": 0.9}, {"member": "Mo(CO)6", "note": "2p3/2 of surface Si bonded to 3 N, and to O of the species; its sort is unchecked against measurements", "r²SCAN": 0.23, "HSE06": 0.24, "PBEsol": 0.19}], "agreement": {"margin": 0.1, "all methods": {"on_each_member's_sign": {"agree": 2, "disagree": 0}, "on_each_pair's_order": {"agree": 1, "disagree": 0}}, "HSE06 against r²SCAN": {"on_each_member's_sign": {"agree": 2, "disagree": 0}, "on_each_pair's_order": {"agree": 1, "disagree": 0}, "mean_difference": 0.045, "mean_absolute_difference_as_percent_of_the_mean_size": 7.5, "mean_absolute_difference_in_changes_between_members_as_percent_of_their_mean_size": 9.5}, "PBEsol against r²SCAN": {"on_each_member's_sign": {"agree": 2, "disagree": 0}, "on_each_pair's_order": {"agree": 1, "disagree": 0}, "mean_difference": -0.055, "mean_absolute_difference_as_percent_of_the_mean_size": 9.2, "mean_absolute_difference_in_changes_between_members_as_percent_of_their_mean_size": 4.1}}}]}